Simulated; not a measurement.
{"formula": "BaSrTiS4", "space_group": "P2_1/m", "property": "relaxed structure and formation energy", "method": {"name": "r²SCAN+rVV10", "program": "dft", "known_error": "On compounds with a large volume per atom in our tests, it missed measured formation enthalpies by 0.06 eV per atom and volumes by 1.7% on average. Its competing phases and elements may have used one too. Put on one zero, their energies agreed within 0.13 meV per atom in nine of ten, but about one magnetic run in fifty ended in another state."}, "notes": ["The hull is built from a list of measured and predicted phases of these elements, in the same method. Most of those were relaxed by a learned potential and then loosely by DFT, which in a few left the potential's cell as it was.", "In our tests the cohesive energies of 22 transition metals missed by 0.4 eV per atom on average, and a compound carries its elements' errors in proportion.", "A label such as S1 counts that element's sites, in the structure's order.", "Our list of phases has no other structure of this formula, so none was compared.", "The gap in r²SCAN+rVV10 is typically 20 to 30% too narrow, by our tests."], "caution": "Some of these results are doubtful; see the notes after them.", "structure": {"cell": {"a": 6.799, "b": 6.709, "c": 8.652, "beta": 108.51}, "sites": [["Ba", "2e", 0.2219, 0.25, 0.4296], ["Sr", "2e", 0.2805, 0.25, 0.9515], ["Ti", "2e", 0.7203, 0.25, 0.8062], ["S", "2e", 0.902, 0.25, 0.0715], ["S", "2e", 0.9188, 0.25, 0.6399], ["S", "4f", 0.503, 0.0059, 0.2508]], "relaxed_in": "r²SCAN+rVV10", "before_relaxation": {"source": "a calculated one from the Alexandria database", "space_group": "P2_1/m", "cell": {"a": 6.914, "b": 6.819, "c": 8.702, "beta": 108.18}, "sites": [["Ba", "2e", 0.226, 0.25, 0.4308], ["Sr", "2e", 0.281, 0.25, 0.9514], ["Ti", "2e", 0.7258, 0.25, 0.8083], ["S", "2e", 0.9071, 0.25, 0.0714], ["S", "2e", 0.9234, 0.25, 0.6426], ["S", "4f", 0.4955, 0.0038, 0.2477]]}}, "values": {"formation_energy_eV_per_atom": -2.105, "energy_above_hull_meV_per_atom": 20, "cohesive_energy_eV_per_atom": 5.16, "band_gap_eV": 2.5, "gap_is_direct": true, "least_direct_gap_eV": 2.5, "density_g_per_cm3": 3.56, "volume_Å3_per_atom": 26.73, "magnetic_order": "none", "dimensions_of_bonding": 3, "is_polar": false, "nearest_neighbours_Å": {"Ti–S": 2.23, "Sr–S": 3.02, "Ba–S": 3.15}, "neighbours": {"Ba": "8 S at 3.15 to 3.49 Å", "Sr": "8 S (6 at 3.02 to 3.13 and 2 at 3.56 Å) [1 more S at 4.02 Å]", "Ti": "4 S (1 at 2.23, 2 at 2.24 and 1 at 2.26 Å) [TiS₄ tetrahedron, angles 100 to 114°]", "S1": "1 Ti at 2.23 Å, 3 Sr (1 at 3.07 and 2 at 3.56 Å) and 1 Ba at 3.17 Å", "S2": "1 Ti at 2.26 Å, 1 Sr at 3.02 Å and 3 Ba (1 at 3.15 and 2 at 3.49 Å)", "S3": "1 Ti at 2.24 Å, 2 Sr at 3.03 and 3.13 Å and 2 Ba at 3.26 and 3.29 Å"}, "shortest_distances_of_other_pairs_Å": {"Sr–Ti": 3.59, "Ba–Ti": 3.88}, "lowest_mixture_of_other_formulas": [{"formula": "BaTiS3", "space_group": "Cc", "share_of_atoms": 0.714, "formation_energy_eV_per_atom": -1.979, "structure_is_from": "Alexandria"}, {"formula": "SrS", "space_group": "Fm-3m", "share_of_atoms": 0.286, "formation_energy_eV_per_atom": -2.489, "structure_is_from": "the Materials Project"}], "energy_above_that_mixture_meV_per_atom": 20}, "notes_on_the_results": {"notes": ["A learned potential took the relaxation's first steps, and DFT finished it. Its relaxation looked for no distortion of lower symmetry, except any that an order of spins or orbitals brings. A separate calculation of its harmonic phonons, in the same method, gave an imaginary mode. That may mean that the crystal would distort at 0 K. These values are for the structure as given.", "Through its 8 S, Ba shares faces with 2 Sr, edges with 4 Ba, 2 Sr and 3 Ti, and corners with 2 Ba, 4 Sr and 2 Ti. Through its 8 S, Sr shares faces with 2 Ba, edges with 2 Ba, 4 Sr and 4 Ti, and corners with 4 Ba and 2 Sr. Through its 4 S, Ti shares edges with 3 Ba and 4 Sr, and corners with 2 Ba.", "The formation energy is relative to bcc Ba, fcc Sr (ferromagnetic in r²SCAN+rVV10, unlike the real metal; the moments lower that metal by about 8 meV per Sr atom), ω-Ti (lower in r²SCAN+rVV10 than its usual form) and orthorhombic S₈.", "No moments survive from a start with parallel spins.", "The band gap is direct, at a point near k = (0.27, 0, 0.03). Here k is in the reciprocal axes of the conventional cell."]}, "run_times": {"relaxation_and_ground_state": ["The learned potential PET-MAD, first guess at the structure, which DFT may not use (14 atoms): 20 s on 4 vCPUs (AMD EPYC).", "r²SCAN+rVV10 single point (14 atoms, 24 k-points, spin-polarised): 21 s on 4 vCPUs (AMD EPYC).", "r²SCAN+rVV10 single point (14 atoms, 96 k-points): 7 s on 16 vCPUs (AMD EPYC).", "r²SCAN+rVV10 relaxation (14 atoms, 24 k-points, 5 steps): 15 s on 16 vCPUs (AMD EPYC).", "r²SCAN+rVV10 single point with band energies, 2 runs (14 atoms, 24 k-points): 14 s (bands at 28 k-points) and 15 s (bands at 85 k-points) on 16 vCPUs (AMD EPYC).", "r²SCAN+rVV10 single point with band energies (14 atoms, 24 k-points, bands at 10 k-points): 12 s on 4 vCPUs (AMD EPYC).", "Together these used 17 vCPU-minutes."]}}